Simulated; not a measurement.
{"material": "amorphous Si₀.₈Sr₀.₂O₁.₃₁N₀.₃₃ on GaN", "family": "amorphous insulators on GaN and silicon carbide", "design": {"channel": "GaN", "host": "Si", "guest": "Sr", "share": 0.2, "nitrogen": 0.2}, "what": "one cell of amorphous Si₀.₈Sr₀.₂O₁.₃₁N₀.₃₃", "formula": "Sr9N14O58Si35", "method": "Quenched from the melt with the learned potential PET-MAD, which also gave the vibrations, and relaxed with its cell in r²SCAN (our DFT code). The gap with vibrations is from one snapshot, so its difference from the gap at rest is noisy. A gap is at Γ. It passes over one filled level for every 20 anions, and up to as many empty ones that are spread over fewer than ten atoms. The optical permittivity is from r²SCAN in VASP.", "check_against_measurements": {"summary": "Barriers for holes were compared with 18 photoemission values from three groups, mostly of simple oxides on GaN. A change of insulator within one group's values was 0.63 eV off, against 1.03 eV for predicting no change, but among the metal oxides alone it was hardly better than predicting no change. Barriers for electrons failed the same check (1.6 eV off, no better than no change), and oxynitrides, the interface's own dipole and the other properties are unchecked.", "properties": {"barrier for holes": {"bar": "missed, with an error in a change of 0.63 eV, where 0.5 was allowed and predicting no change gives 1.03", "least_change_taken_as_resolved": "0.65 eV"}}, "failed": {"barrier for electrons": "an error in a change of 1.63 eV, against a bar of 0.50 and 1.60 for predicting no change"}}, "known_limit": "Against 12 measured cases on GaN and SiC, ten of this method's conduction edges were within about 0.8 eV, as often high as low. MgO's was about 3 eV too low, and that of an oxide of Al and Ti 1.5 eV too high. So a change in the barrier for electrons between insulators was no better than predicting none.", "caveats": ["By our own rule, a cell is partly crystallised if its cations' strongest Bragg peak is over half a perfect crystal's. Glassy ones have 0.15 to 0.4 of it, and some lie between.", "The hybrid's gaps of these glasses can miss those of real films by about 2 eV either way. Silica's is 9.9 eV against a measured 8.9 (Afanas'ev and Stesmans, 2000), and MgO's barriers on GaN are 2.3 eV for holes and 0.1 for electrons, against a measured 1.2 and 2.8 (Supardan and colleagues, 2019)."], "quench_ps": 13.8, "partly_crystallised": false, "density_g_cm3": 2.987, "optical_permittivity_zz": 2.689, "gap_ev": {"r2scan": 4.03, "hse06": 4.998, "dielectric_dependent_pbe0": 6.85, "dielectric_dependent_pbe0_with_vibrations": 6.695}, "cations": {"Si": {"anions_around": 4.0, "median_bond_angstrom": 1.653}, "Sr": {"anions_around": 6.444, "median_bond_angstrom": 2.656}}, "largest_force_left_ev_angstrom": 0.042, "structure_from_learned_potential": {"lattice_angstrom": [[11.73, 0.0, 0.0], [0.0, 11.73, 0.0], [0.0, 0.0, 11.73]], "sites_fractional": [["N", 0.1183, 0.8549, 0.8817], ["Si", 0.3803, 0.2156, 0.6134], ["N", 0.5788, 0.0742, 0.157], ["O", 0.7907, 0.503, 0.6077], ["Si", 0.8202, 0.3791, 0.6713], ["O", 0.6412, 0.8325, 0.0955], ["Sr", 0.5113, 0.8545, 0.7724], ["Sr", 0.1747, 0.5403, 0.5862], ["Si", 0.4243, 0.3841, 0.2101], ["O", 0.6178, 0.0109, 0.4602], ["O", 0.123, 0.0866, 0.6437], ["Si", 0.9908, 0.3454, 0.8584], ["O", 0.3053, 0.3358, 0.2705], ["Si", 0.6044, 0.2223, 0.1112], ["O", 0.9559, 0.0508, 0.0064], ["Sr", 0.153, 0.1703, 0.0723], ["Si", 0.7034, 0.7135, 0.0481], ["Si", 0.7092, 0.1086, 0.4969], ["N", 0.4986, 0.2609, 0.2031], ["Sr", 0.4221, 0.6666, 0.0885], ["N", 0.1218, 0.3349, 0.4172], ["N", 0.7059, 0.3341, 0.7506], ["O", 0.4433, 0.8905, 0.1306], ["O", 0.0847, 0.2656, 0.796], ["O", 0.0166, 0.6663, 0.9211], ["Si", 0.6941, 0.5114, 0.51], ["O", 0.4351, 0.6802, 0.8733], ["O", 0.9232, 0.4155, 0.7618], ["Si", 0.9317, 0.9718, 0.1203], ["O", 0.7405, 0.8936, 0.7403], ["O", 0.9019, 0.3592, 0.3384], ["Si", 0.9521, 0.7179, 0.1668], ["N", 0.7136, 0.7115, 0.9058], ["O", 0.1124, 0.9605, 0.4019], ["O", 0.025, 0.5483, 0.3698], ["O", 0.9507, 0.7138, 0.5034], ["O", 0.5722, 0.5041, 0.5779], ["Si", 0.4929, 0.6156, 0.5906], ["Sr", 0.2463, 0.9144, 0.5492], ["N", 0.2087, 0.6271, 0.8093], ["O", 0.4795, 0.475, 0.3052], ["Si", 0.4716, 0.0237, 0.4745], ["Si", 0.3103, 0.4323, 0.9991], ["O", 0.4809, 0.2882, 0.6803], ["Si", 0.8748, 0.1195, 0.9132], ["Si", 0.263, 0.351, 0.4033], ["Sr", 0.6036, 0.7927, 0.4229], ["O", 0.0928, 0.7492, 0.6714], ["O", 0.0466, 0.9992, 0.1946], ["O", 0.4455, 0.6425, 0.462], ["O", 0.4319, 0.8946, 0.4562], ["Si", 0.8171, 0.3085, 0.4415], ["O", 0.6999, 0.3182, 0.1092], ["O", 0.7003, 0.6112, 0.4176], ["Si", 0.1816, 0.7717, 0.7785], ["Si", 0.033, 0.4107, 0.3357], ["O", 0.8874, 0.0713, 0.7843], ["O", 0.0676, 0.3961, 0.195], ["O", 0.7454, 0.0992, 0.9518], ["O", 0.3381, 0.2825, 0.4962], ["Si", 0.6116, 0.2453, 0.6937], ["Si", 0.2279, 0.9493, 0.871], ["O", 0.9432, 0.9032, 0.6391], ["Si", 0.1043, 0.9011, 0.2818], ["Si", 0.3175, 0.9487, 0.1334], ["N", 0.0403, 0.4483, 0.9495], ["N", 0.4234, 0.4489, 0.0837], ["O", 0.6384, 0.2011, 0.5652], ["O", 0.3811, 0.5822, 0.6715], ["O", 0.8169, 0.9587, 0.179], ["O", 0.5595, 0.7278, 0.6257], ["Sr", 0.0182, 0.1427, 0.4865], ["O", 0.8668, 0.7104, 0.7157], ["Si", 0.167, 0.1665, 0.7432], ["Si", 0.386, 0.57, 0.3597], ["N", 0.4114, 0.0787, 0.5895], ["O", 0.1682, 0.7024, 0.4598], ["O", 0.8898, 0.8537, 0.8829], ["O", 0.6037, 0.1214, 0.7709], ["O", 0.2773, 0.2376, 0.7046], ["Si", 0.1209, 0.5716, 0.9147], ["O", 0.9153, 0.2505, 0.929], ["Si", 0.459, 0.1263, 0.2308], ["Si", 0.7925, 0.7793, 0.8136], ["O", 0.8031, 0.0454, 0.5761], ["Si", 0.3553, 0.5922, 0.8101], ["N", 0.8762, 0.2944, 0.5679], ["Si", 0.8405, 0.9803, 0.6907], ["O", 0.3593, 0.4664, 0.8684], ["O", 0.2945, 0.4876, 0.4285], ["O", 0.5605, 0.2149, 0.974], ["O", 0.2277, 0.8827, 0.2132], ["Si", 0.0808, 0.4854, 0.0909], ["O", 0.279, 0.9546, 0.0014], ["O", 0.4413, 0.099, 0.3612], ["Si", 0.9595, 0.7666, 0.6297], ["O", 0.7061, 0.393, 0.431], ["O", 0.9846, 0.8284, 0.0749], ["O", 0.336, 0.0821, 0.1703], ["N", 0.2066, 0.5452, 0.0342], ["Sr", 0.7082, 0.4873, 0.2402], ["O", 0.1964, 0.0837, 0.856], ["N", 0.0212, 0.7725, 0.2839], ["Si", 0.0476, 0.6849, 0.4026], ["O", 0.5581, 0.9851, 0.948], ["O", 0.2474, 0.3138, 0.0006], ["Si", 0.0024, 0.8018, 0.9361], ["O", 0.6276, 0.6054, 0.0876], ["O", 0.817, 0.7017, 0.1407], ["O", 0.3413, 0.6501, 0.2645], ["Si", 0.5672, 0.9479, 0.086], ["O", 0.0054, 0.5954, 0.1356], ["Sr", 0.6078, 0.4412, 0.9298], ["Si", 0.6154, 0.1079, 0.9054], ["O", 0.7794, 0.1769, 0.3973], ["N", 0.29, 0.8686, 0.7643]]}, "structure_after_r2scan": {"lattice_angstrom": [[12.012, -0.169, 0.22], [-0.169, 11.412, -0.099], [0.22, -0.099, 11.752]], "sites_fractional": [["N", 0.1145, 0.858, 0.8887], ["Si", 0.3822, 0.22, 0.6175], ["N", 0.5759, 0.0702, 0.1513], ["O", 0.7929, 0.5079, 0.6118], ["Si", 0.8194, 0.383, 0.6771], ["O", 0.6341, 0.8277, 0.0946], ["Sr", 0.4933, 0.8879, 0.7445], ["Sr", 0.1721, 0.5412, 0.5837], ["Si", 0.4229, 0.3815, 0.208], ["O", 0.6162, 0.0092, 0.4612], ["O", 0.1299, 0.0912, 0.635], ["Si", 0.989, 0.3479, 0.8538], ["O", 0.3098, 0.3241, 0.274], ["Si", 0.6067, 0.221, 0.1073], ["O", 0.9456, 0.0451, 0.0104], ["Sr", 0.1511, 0.1761, 0.0836], ["Si", 0.7023, 0.7054, 0.0572], ["Si", 0.7093, 0.1048, 0.5028], ["N", 0.5034, 0.2629, 0.2007], ["Sr", 0.4245, 0.6668, 0.0836], ["N", 0.1278, 0.331, 0.4183], ["N", 0.7031, 0.3365, 0.7537], ["O", 0.4331, 0.8889, 0.1096], ["O", 0.0801, 0.2811, 0.7722], ["O", 0.0175, 0.661, 0.9217], ["Si", 0.7023, 0.5141, 0.5144], ["O", 0.4269, 0.7076, 0.8677], ["O", 0.914, 0.4217, 0.7717], ["Si", 0.9255, 0.9682, 0.1265], ["O", 0.7418, 0.8828, 0.7529], ["O", 0.916, 0.3452, 0.3419], ["Si", 0.9443, 0.7111, 0.1718], ["N", 0.7222, 0.688, 0.9164], ["O", 0.1169, 0.9657, 0.3923], ["O", 0.0349, 0.543, 0.3678], ["O", 0.9551, 0.7022, 0.5067], ["O", 0.5799, 0.5062, 0.5817], ["Si", 0.5002, 0.6181, 0.5924], ["Sr", 0.2422, 0.9163, 0.5384], ["N", 0.21, 0.6312, 0.8078], ["O", 0.4789, 0.4749, 0.3023], ["Si", 0.4737, 0.0228, 0.4742], ["Si", 0.3068, 0.4352, 0.9981], ["O", 0.4833, 0.2923, 0.683], ["Si", 0.8758, 0.1123, 0.9137], ["Si", 0.2669, 0.3486, 0.4061], ["Sr", 0.6057, 0.792, 0.4123], ["O", 0.0866, 0.7474, 0.6764], ["O", 0.0402, 0.0004, 0.1935], ["O", 0.4564, 0.6384, 0.4647], ["O", 0.4331, 0.8895, 0.4582], ["Si", 0.8264, 0.3057, 0.4468], ["O", 0.7056, 0.3157, 0.1065], ["O", 0.7085, 0.6141, 0.4209], ["Si", 0.1757, 0.7766, 0.7785], ["Si", 0.0429, 0.4026, 0.3356], ["O", 0.892, 0.0644, 0.7837], ["O", 0.0769, 0.3882, 0.1931], ["O", 0.745, 0.0969, 0.9447], ["O", 0.3376, 0.288, 0.5034], ["Si", 0.6094, 0.2479, 0.6948], ["Si", 0.2171, 0.9619, 0.8685], ["O", 0.9369, 0.8993, 0.6321], ["Si", 0.1015, 0.9022, 0.2736], ["Si", 0.3139, 0.9532, 0.1208], ["N", 0.0452, 0.4438, 0.9493], ["N", 0.4134, 0.4461, 0.0843], ["O", 0.6408, 0.2051, 0.5657], ["O", 0.3863, 0.5868, 0.6719], ["O", 0.8154, 0.9509, 0.1932], ["O", 0.5635, 0.7373, 0.6241], ["Sr", 0.0162, 0.1381, 0.49], ["O", 0.8672, 0.7019, 0.7204], ["Si", 0.1639, 0.1746, 0.7383], ["Si", 0.3937, 0.5748, 0.3601], ["N", 0.4141, 0.0803, 0.5906], ["O", 0.1668, 0.7094, 0.4565], ["O", 0.8893, 0.8463, 0.8885], ["O", 0.6005, 0.1177, 0.7673], ["O", 0.2822, 0.2399, 0.7129], ["Si", 0.124, 0.5725, 0.9155], ["O", 0.9224, 0.2451, 0.9264], ["Si", 0.4616, 0.1247, 0.2308], ["Si", 0.7929, 0.7676, 0.8222], ["O", 0.7892, 0.0378, 0.587], ["Si", 0.3554, 0.6067, 0.8092], ["N", 0.8794, 0.2976, 0.5736], ["Si", 0.8364, 0.9721, 0.6939], ["O", 0.3625, 0.4826, 0.8737], ["O", 0.295, 0.4922, 0.4238], ["O", 0.5658, 0.2146, 0.9716], ["O", 0.2187, 0.8827, 0.1947], ["Si", 0.0792, 0.4823, 0.0901], ["O", 0.2748, 0.9796, 0.9936], ["O", 0.4472, 0.0978, 0.3618], ["Si", 0.9584, 0.7597, 0.6324], ["O", 0.7205, 0.3921, 0.4341], ["O", 0.9763, 0.8231, 0.079], ["O", 0.3396, 0.0828, 0.1757], ["N", 0.2033, 0.5498, 0.0357], ["Sr", 0.7024, 0.4803, 0.2442], ["O", 0.173, 0.0943, 0.8547], ["N", 0.0193, 0.769, 0.2838], ["Si", 0.0501, 0.6837, 0.4016], ["O", 0.5613, 0.9788, 0.9399], ["O", 0.2427, 0.3138, 0.9886], ["Si", 0.9989, 0.7986, 0.9398], ["O", 0.6221, 0.5984, 0.1006], ["O", 0.8106, 0.695, 0.1505], ["O", 0.363, 0.6666, 0.2711], ["Si", 0.5617, 0.9424, 0.0765], ["O", 0.9937, 0.5844, 0.1382], ["Sr", 0.6197, 0.4501, 0.9288], ["Si", 0.6196, 0.1059, 0.9005], ["O", 0.7878, 0.1691, 0.405], ["N", 0.2769, 0.8827, 0.7571]]}, "run_times": ["r²SCAN and HSE06 on the channel's crystal in our DFT code (4 atoms): 11 s on 16 vCPUs (Intel Xeon).", "melt, quench and vibrations of the glass with PET-MAD, 6 runs (116 atoms): 1,119 to 1,646 s each on 4 vCPUs (AMD EPYC, Intel Xeon).", "r²SCAN relaxation of the glass in our DFT code, 6 runs (116 atoms): 174 to 798 s each on 16 vCPUs (Intel Xeon).", "levels of the glass in our DFT code, once with HSE06 and twice with dielectric-dependent PBE0, 6 runs (116 atoms): 270 to 473 s each on 16 vCPUs (AMD EPYC, Intel Xeon).", "melt and quench of the insulator on the channel with PET-MAD, 10 runs (295 atoms): 557 to 1,597 s each on 16 vCPUs (AMD EPYC, Intel Xeon).", "r²SCAN relaxation of the stack in our DFT code, 10 runs (385 atoms): 408 to 1,336 s each on 16 vCPUs (Intel Xeon)."]}